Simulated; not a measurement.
{"formula": "La2MgZn4Si3", "space_group": "P-4m2", "property": "Bader charges", "method": {"name": "r²SCAN, with Bader's analysis of the density", "program": "our DFT code", "known_error": "In our tests on over 100 crystals, our DFT code's and VASP's mean charges of an element differed by 0.01 e in the median, and by about 0.3 e at most, in perchlorates, where our DFT code's match a calculation with all the electrons."}, "notes": ["Sites are numbered by element in the order of the structure's list, and are given only where an element's atoms differ by 0.05 e or more.", "A Bader charge is not an oxidation state: in a salt it's usually smaller, and in an alloy it also counts how the atoms share the space.", "Our own script averages the atoms' charges, and gives any maximum of the density on a bond between two like atoms of a non-metal or metalloid to those atoms.", "Electrons between the atoms, as in an electride, count as an atom's unless the density has a maximum there."], "values": {"mean_charges_e": {"La": 1.42, "Mg": 1.47, "Zn": -0.39, "Si": -0.91}, "charges_of_unlike_sites_e": {"Zn1": 0.04, "Zn2": 0.03, "Zn3": -0.81, "Si1": -1.04, "Si2": -0.85}, "mean_basin_volumes_Å3": {"La": 22.7, "Mg": 6.6, "Zn": 18.0, "Si": 22.6}}, "structure": {"cell": {"a": 4.247, "c": 10.648}, "sites": [["La", "2g", 0, 0.5, 0.2601], ["Mg", "1a", 0, 0, 0], ["Zn", "1c", 0.5, 0.5, 0.5], ["Zn", "1d", 0, 0, 0.5], ["Zn", "2g", 0, 0.5, 0.8589], ["Si", "1b", 0.5, 0.5, 0], ["Si", "2g", 0, 0.5, 0.6308]], "relaxed_in": "r²SCAN", "starting_structure": "a calculated one from the Alexandria database"}, "ground_state": {"method": "r²SCAN", "program": "our DFT code", "energy_above_hull_meV_per_atom": 66, "magnetic_order": "none"}, "run_times": {"this_property": ["Our DFT code, r²SCAN single point with Bader charges (10 atoms, 432 k-points): 46 s on 4 vCPUs (AMD EPYC)."]}}